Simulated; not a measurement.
{"film": "amorphous Ga₂O₃", "defect": "two H in an oxygen vacancy", "method": "Plane-wave PAW DFT in VASP 6.6.1, with the potentials In_d, Ga_d_GW, Zn, O and H, at 450 eV, in a periodic amorphous cell of about 72 metal atoms, made self-consistent at the one k-point (¼, ¼, ¼). Each run begins with a rough one in PBEsol, which in a charged cell gives a BRMIX warning, as it starts from neutral atoms. Every run is a single point at a structure that r²SCAN relaxed in our DFT code, in a cell that a learned potential had quenched. A defect's structure is a minimum from a search about one site. It needn't be the lowest there, nor its charge the stable one. The cell has one defect for about 100 O, and a uniform background cancels any charge. Its O are matched to the perfect film's by the least movement, which also names any vacant site, and a distance from the defect is from the nearest of that site and its H. r²SCAN and LAK are meta-GGAs, and HSE06 is a screened hybrid. A quadrupole coupling, as NMR sees it, is C_Q = eQV_zz/h, where V_zz is the largest principal value in size of the electric field gradient at the nucleus, with the atoms at rest and no spin. η is that tensor's asymmetry, from 0 to 1, and near 1 the sign of C_Q means little. Q is 2.85783 for ²H, −25.58 for ¹⁷O, 772 for ¹¹⁵In, 107 for ⁷¹Ga and 122 for ⁶⁷Zn, in mb (Pyykkö, Mol. Phys. 116, 1328, 2018), the last good to 8%. The cores are frozen, so their polarisation is left out. The atoms described are any H, any hydroxyl's O, the nearest metal to any H on metal and, where electrons are trapped, the nearby metal or pair of metals whose spheres gain most s electrons in r²SCAN. Beside an H, those must also match the metals that hold the electrons in our DFT code. If that leaves no O or no metal, the most changed one is added, which is that within 4 Å whose 1s level the defect moves most, up or down. In, Ga and Zn count as bonded to O within 2.65, 2.35 and 2.5 Å, and to H within 2.45, 2.2 and 2.25, and H to O within 1.3.", "film's_making": "The film is modelled by 8 cubic, periodic and stoichiometric cells of 180 atoms, with no surface and no hydrogen of their own. A learned potential cooled each from a melt, at 10 K/ps from 1,900 to 700 K, at no pressure. r²SCAN relaxed the cells to zero pressure, though a cube keeps a shear stress of about 1 GPa, and aged them: it put a vacancy (neutral, and +2) or a proton at each O, or a hydride beside each metal atom, relaxed, undid that and relaxed again, and kept any form that was over 0.04 eV lower with no O–O or metal–metal bond. A wider search can still find lower ones. A sputtered or ALD film isn't made so, and its structure may differ.", "known_errors": "Against PySCF's r²SCAN with all electrons in 11 small molecules, the gradients at In, Ga and Zn were on average 10 to 12% too small with the usual potentials, and 2 to 4% with semicore ones, which free the next s and p shells. With either they were about 4% too small at O, and 3% too large at H. In four cells of amorphous InGaZnO₄, semicore potentials raised In's by 10%, Ga's by 9% and Zn's by 4%. No value here is corrected for that. In five defects' cells with the usual potentials, a cutoff of 600 eV or four k-points moved an element's in r²SCAN by under 1% on average. No larger cell was tried, and no second code has repeated a film.", "lab_check": "Against seven measured couplings of Zn, Ga and O in crystalline oxides and hydroxides, r²SCAN's median miss was 20%, which misses our bar of 15%, LAK's 20% and HSE06's 18%. r²SCAN's were 20 to 26% too small at three Ga, 43% at the one Zn, and up to 17% too large at three O. With semicore potentials, which we tried afterwards, its median miss was 18%. We found none at In or H, or in a film.", "series": "Quadrupole couplings: pairs of H in oxygen vacancies in amorphous Ga₂O₃", "cell": {"name": "cell 6, site 126", "atoms_with_no_defect": "Ga72 O108", "side_Å": 12.91, "film's_density_g/cm³": 5.26}, "charge": "0", "hydrogen_is": "two H on metals", "metals_about_the_vacant_site_in_the_perfect_film": "Ga3", "atoms_within_4_Å_of_the_defect_or_described_below,_by_their_numbers_in_this_cell,_xyz_in_Å": "the vacant site: 0.52 0.63 -0.03; H 179: 0.00 0.00 0.00; H 180: 1.91 0.90 0.56; Ga 49: 0.55 0.21 1.49; Ga 45: 1.84 1.95 -0.67; Ga 52: 0.06 -0.82 -1.53; O 118: 1.32 0.45 -1.99; O 168: -1.78 -0.60 -1.15; O 78: -1.38 0.31 1.90; O 136: 1.10 1.53 2.72; Ga 60: -2.41 0.36 0.35; O 123: 3.78 1.89 -0.71; O 122: 0.99 3.31 0.57; O 124: 1.10 -2.23 -0.89; O 133: 1.10 -1.48 1.95; O 131: 4.58 0.06 1.28; Ga 1: 4.69 1.98 0.95; O 148: -2.32 2.08 -0.36; Ga 30: 0.56 -2.97 0.85; O 103: -1.36 -2.75 0.76; O 163: 1.42 2.95 -2.15; Ga 28: 0.50 3.31 2.38; O 138: 3.98 -1.14 -1.17; Ga 41: 4.47 0.54 -1.78; O 151: -0.29 -1.66 -3.24; O 107: 4.59 1.97 2.85; Ga 22: 1.30 1.19 -3.69; Ga 13: 4.84 -1.51 0.43; O 140: 4.25 3.82 1.21", "nuclei": [{"nucleus": "²H of atom 179", "is": "an H on metal", "neighbours_(and_how_many_O_each_metal_has)": "Ga at 1.61 Å (3 O), Ga at 1.74 Å (4 O); nearest O at 2.20 and 2.37 Å; H at 2.18 Å", "C_Q_MHz": {"r²SCAN": 0.099, "LAK": 0.103, "HSE06": 0.102}, "η": {"r²SCAN": 0.12, "LAK": 0.12, "HSE06": 0.12}}, {"nucleus": "²H of atom 180", "is": "an H on metal", "neighbours_(and_how_many_O_each_metal_has)": "Ga at 1.62 Å (4 O), Ga at 1.78 Å (3 O); nearest O at 2.40 and 2.46 Å; H at 2.18 Å", "C_Q_MHz": {"r²SCAN": 0.078, "LAK": 0.081, "HSE06": 0.081}, "η": {"r²SCAN": 0.25, "LAK": 0.24, "HSE06": 0.25}}, {"nucleus": "¹⁷O of atom 118", "is": "the most changed O within 4 Å", "neighbours_(and_how_many_O_each_metal_has)": "Ga at 1.85 Å (4 O), Ga at 1.85 Å (5 O), Ga at 2.06 Å (4 O)", "from_the_defect_Å": 2.12, "in_the_perfect_film": "Ga at 1.81 Å (4 O), Ga at 1.86 Å (5 O), Ga at 2.15 Å (5 O)", "moved_from_there_Å": 0.34, "in_the_perfect_film_in_r²SCAN": {"C_Q_MHz": 3.57, "η": 0.76}, "C_Q_MHz": {"r²SCAN": 4.47, "LAK": 4.15, "HSE06": 4.7}, "η": {"r²SCAN": 0.41, "LAK": 0.41, "HSE06": 0.42}}, {"nucleus": "⁷¹Ga of atom 49", "is": "the nearest metal to an H on metal", "neighbours": "O at 1.84, 1.88 and 1.98 Å; H at 1.61 and 1.78 Å; nearest metal Ga at 3.06 Å", "from_the_defect_Å": 1.58, "in_the_perfect_film": "O at 1.79, 1.82, 1.85 and 1.89 Å; nearest metal Ga at 3.03 Å", "moved_from_there_Å": 0.24, "in_the_perfect_film_in_r²SCAN": {"C_Q_MHz": 11.8, "η": 0.6}, "C_Q_MHz": {"r²SCAN": -14.5, "LAK": -14.5, "HSE06": -15.0}, "η": {"r²SCAN": 0.7, "LAK": 0.7, "HSE06": 0.74}}, {"nucleus": "⁷¹Ga of atom 45", "is": "the nearest metal to an H on metal", "neighbours": "O at 1.83, 1.94, 2.03 and 2.06 Å; H at 1.62 Å; nearest metal Ga at 3.06 Å", "from_the_defect_Å": 1.62, "in_the_perfect_film": "O at 1.82, 1.86, 1.92, 2.02 and 2.15 Å; nearest metal Ga at 3.06 Å", "moved_from_there_Å": 0.23, "in_the_perfect_film_in_r²SCAN": {"C_Q_MHz": -21.5, "η": 0.68}, "C_Q_MHz": {"r²SCAN": -35.1, "LAK": -35.2, "HSE06": -36.0}, "η": {"r²SCAN": 0.31, "LAK": 0.31, "HSE06": 0.31}}], "other_atoms_within_4_Å": {"columns": "the atom (and its neighbours), its distance from the defect in Å, C_Q in MHz in the perfect film in r²SCAN, the same here in r²SCAN, LAK and HSE06, and η here in r²SCAN", "rows": ["Ga 52 (4 O and 1 H, was 5 O) 1.74 -11.8 -8.4 -8.5 -8.9 0.68", "O 168 (Ga3) 2.20 6.30 6.08 5.69 6.26 0.08", "O 78 (Ga3) 2.37 5.72 5.34 5.05 5.50 0.44", "O 136 (Ga3) 2.40 4.57 5.25 4.92 5.39 0.25", "Ga 60 (4 O) 2.46 8.1 -12.1 -12.2 -12.7 0.87", "O 123 (Ga3) 2.46 6.31 5.56 5.26 5.70 0.06", "O 122 (Ga3) 2.58 5.92 5.34 4.91 5.59 0.47", "O 124 (Ga3) 2.65 6.06 6.00 5.64 6.21 0.53", "O 133 (Ga3) 2.69 4.64 4.71 4.39 4.90 0.40", "O 131 (Ga3) 2.89 4.81 4.76 4.38 4.94 0.61", "Ga 1 (5 O) 3.02 22.3 20.9 21.0 21.5 0.33", "O 148 (Ga3) 3.13 5.43 5.15 4.76 5.34 0.52", "Ga 30 (5 O) 3.14 19.0 19.3 19.3 19.9 0.59", "O 103 (Ga3) 3.16 5.44 5.53 5.23 5.65 0.29", "O 163 (Ga3, was Ga2) 3.27 -4.63 4.65 4.28 4.84 0.89", "Ga 28 (4 O) 3.34 -21.7 -19.8 -20.1 -20.7 0.71", "O 138 (Ga3) 3.38 5.60 5.72 5.26 5.95 0.48", "Ga 41 (4 O) 3.49 8.2 9.4 9.4 9.7 0.53", "O 151 (Ga3) 3.65 5.17 5.27 4.97 5.38 0.30", "O 107 (Ga3) 3.69 3.88 3.96 3.64 4.11 0.51", "Ga 22 (5 O, was 4 O) 3.78 -18.9 -18.1 -18.3 -18.5 0.27", "Ga 13 (4 O) 3.80 12.8 14.0 14.2 14.4 0.75", "O 140 (Ga3) 3.80 5.70 5.34 4.98 5.47 0.74"]}, "run_times": ["r²SCAN ground state, with core levels and field gradients, in VASP, 2 runs (180 to 181 atoms): 647 to 659 s each on 16 vCPUs (AMD EPYC).", "LAK ground state, with core levels and field gradients, in VASP (181 atoms): 566 s on 16 vCPUs (AMD EPYC).", "HSE06 ground state, with core levels and field gradients, in VASP (181 atoms): 3,906 s on 16 vCPUs (AMD EPYC)."]}